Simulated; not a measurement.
{"formula": "KBiCrCl6", "space_group": "C2/c", "property": "refractive index and optical absorption", "method": {"name": "r²SCAN+U+rVV10 by independent particles, moved to HSE06's gap, without excitons, local fields, phonons or spin–orbit coupling", "program": "dft", "known_error": "We have no test on magnets, and in our tests on 54 other crystals with direct gaps over 1.2 eV, it missed the refractive index measured below the gap by 3% on average."}, "notes": ["Spin–orbit coupling, which is left out, narrows the band gap by an estimated 0.20 eV, and may move the onsets by as much.", "The onsets share the error of HSE06's gap. In our tests on 44 magnetic insulators of 3d metals, HSE06 missed the measured gap, mostly an edge of absorption, by 0.7 eV on average, and was usually too wide.", "Coordinates of k are in the reciprocal axes of the conventional cell.", "The remaining notes are on the crystal's structure and ground state.", "In our tests on five chlorides and bromides, the gap in r²SCAN with a U was up to 1.5 eV too narrow.", "With spin–orbit coupling a gap in r²SCAN+U+rVV10 is usually too narrow, so it needn't be nearer the real one than the gap without.", "r²SCAN+U+rVV10 can choose the wrong magnetic order, or give one to a crystal that really has none.", "With a U, an order of the d orbitals can distort a crystal far more than it really does."], "caution": "Some of these results are doubtful; see the notes after them.", "values": {"refractive_index_at_long_wavelengths": 1.79, "electronic_permittivity": 3.2, "refractive_index_at_589_nm": 1.83, "refractive_index_at_589_nm_by_polarisation": {"at 12° from c": 1.79, "nearly perpendicular to the ac plane": 1.85, "at 16° from a": 1.85}, "birefringence_at_long_wavelengths": 0.054, "birefringence_at_589_nm": 0.061, "abbe_number": 28, "onset_of_direct_absorption_at_1_per_μm_eV": 3.19, "onset_above_band_gap_eV": 0.05, "onset_of_direct_absorption_at_10_per_μm_eV": 4.28, "direct_absorption_at_589_nm_per_μm": 0, "efficiency_of_an_ideal_solar_cell_0.5_μm_thick_by_direct_absorption_percent": 0.9}, "structure": {"cell": {"a": 6.935, "b": 11.648, "c": 13.089, "beta": 92.31}, "sites": [["K", "4a", 0, 0, 0], ["Bi", "4e", 0, 0.3344, 0.25], ["Cr", "4e", 0, 0.671, 0.25], ["Cl", "8f", 0.1272, 0.4751, 0.8643], ["Cl", "8f", 0.1662, 0.184, 0.8549], ["Cl", "8f", 0.1829, 0.1874, 0.3713]], "relaxed_in": "r²SCAN+U+rVV10 (U = 1 eV on Cr)", "starting_structure": "a calculated one from the Alexandria database"}, "ground_state": {"method": "r²SCAN+U+rVV10", "program": "dft", "energy_above_hull_meV_per_atom": 46, "magnetic_order": "ferromagnetic", "kind_of_order_is_decided_in_this_method": false}, "notes_on_the_results": {"notes": ["Every transition is moved up by 1.59 eV, which makes the least direct gap 3.17 eV, as in HSE06. The band gap in HSE06 is 3.14 eV, and without phonons nothing is absorbed between the two.", "The transition across r²SCAN+U+rVV10's least direct gap, at a point near k = (0, 0.67, 0), is weak: its Kane energy 2|p|²/m is 0.02 eV, as a mean over polarisations. That is summed over the 2 transitions within about 0.03 eV of the lowest. The first transition at that point whose mean Kane energy is 1 eV or more lies 2.98 eV higher.", "Some polarisation reaches 1 per μm at 3.17 eV, but from 3.36 to 4.03 eV none does, and only at 4.22 eV do they all. The first polarisation lies at 3° from a and the last nearly perpendicular to the ab plane, 90° apart. In between, the strongest absorption falls back to 0.00 per μm, at 3.55 eV.", "Up to 10 eV, the mean ε₂, smoothed by 0.1 eV, has 5 peaks, of which the lowest in energy and the most prominent are 0.52 at 4.3 eV, 4.6 at 6.7 eV, 5.7 at 7.6 eV and 1.9 at 9.7 eV.", "Sunlight (AM1.5G) offers 1.2 mA/cm² above the band gap of 3.14 eV, of which a film 500 nm thick on a mirror, with no reflection at its front, absorbs 0.3. With only the radiative loss of a perfect absorber with that gap, a film's efficiency would be 0.9%. That is as uncertain as the absorption near the edge.", "The shift exceeds the gap that it corrects, so the strength of the absorption near the edge is uncertain. Where that absorption is strong, the index is uncertain too, even at long wavelengths. In a magnet one shift for all transitions is crude, and those within an ion's own shell, which colour many such crystals, are missing. If p, d or f levels of Bi form a band edge, spin–orbit coupling mixes them, which can brighten a weak or forbidden transition, though not one that parity forbids, and can shrink the spread between polarisations.", "A weaker band lies below the main absorption, and the onset at 1 per μm may be either's.", "The remaining notes are on the crystal's structure and ground state.", "The crystal's relaxation began in space group P-31c with 18 atoms in the primitive cell, and didn't keep that symmetry.", "The magnetic order is undecided, since the lowest states are too close to rank with confidence.", "The gap depends on the order: in r²SCAN+U+rVV10 and on the same k-points, another state, with opposed spins and no net moment, has a gap that is 0.09 eV wider."]}, "run_times": {"this_property": ["HSE06 single point with band energies (18 atoms, 18 k-points, bands at 4 k-points, spin-polarised): 23 s on 16 vCPUs (AMD EPYC).", "r²SCAN+U+rVV10 single point with independent-particle optics (18 atoms, 108 k-points, 187 bands, k·p interpolation between the k-points, spin-polarised): 55 s on 16 vCPUs (AMD EPYC).", "r²SCAN+U+rVV10 single point with independent-particle optics (18 atoms, 108 k-points, 1 k-point for the optics, 44 empty bands, spin-polarised): 42 s on 16 vCPUs (AMD EPYC).", "Together these used 32 vCPU-minutes."]}}